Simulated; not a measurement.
{"formula": "PdGeSeS2", "space_group": "C2/m", "property": "point defect", "of": {"defect": "Se vacancy"}, "method": {"name": "HSE06 supercell at one k-point, with the atoms held where r²SCAN+rVV10 left them after a search in PBEsol, and corrected for its size", "program": "VASP 6.6.1, with our DFT code for the band gap and the permittivities, and pydefect 0.10.1 for the correction", "known_error": "Seven anion vacancies' levels were 0.5 eV from measured ones on average."}, "notes": ["Charges from +2 to −2 were calculated, in a supercell of 50 atoms whose images lie 10.1 Å apart. There, at one mean-value k-point, away from Γ, VASP relaxed twelve defect structures with PBEsol, and then, with r²SCAN+rVV10, the best at each charge that the defect held. A relaxation stops, often at its first step in the second functional, once it is predicted to gain under 4 meV more in the first or 8 meV in the second, and that gain is counted. One that runs out of steps may have up to 50 meV left. The size correction (after Kumagai and Oba) uses a static permittivity of 6.4 to 11.7 by axis.", "Only the nearest neighbours are listed, so longer bonds may be left out.", "The remaining notes are on the crystal's structure and ground state.", "The gap in r²SCAN+rVV10 is typically 20 to 30% too narrow, by our tests."], "caution": "Some of these results are doubtful; see the notes after them.", "structure": {"cell": {"a": 14.324, "b": 3.502, "c": 9.364, "beta": 107.33}, "sites": [["Pd", "4i", 0.1174, 0, 0.4823], ["Ge", "4i", 0.4152, 0, 0.1904], ["Se", "4i", 0.4118, 0, 0.7071], ["S", "4i", 0.1294, 0, 0.9646], ["S", "4i", 0.3251, 0, 0.3476]], "relaxed_in": "r²SCAN+rVV10", "starting_structure": "a calculated one from the Open Quantum Materials Database"}, "values": {"host_band_gap_eV": 2.04, "stable_charges": [0, -1, -2], "further_charges_may_be_stable": true, "transition_levels": [{"charges": "0/-1", "above_valence_band_eV": 1.66, "below_conduction_band_eV": 0.39}, {"charges": "-1/-2", "above_valence_band_eV": 1.89, "below_conduction_band_eV": 0.15}]}, "ground_state": {"method": "r²SCAN+rVV10", "program": "our DFT code", "energy_above_hull_meV_per_atom": 2, "magnetic_order": "none"}, "notes_on_the_results": {"notes": ["VASP then ran HSE06 on three of the defect's structures and on the perfect cell, with the atoms held. Those are the states that were stable in r²SCAN or might become so, and the hybrid hasn't tested any other charge. The valence-band top is the perfect cell's highest level, moved by r²SCAN's step from its k-point to the true top, and the gap of 2.0 eV is HSE06's by our DFT code.", "As the Fermi level rises through the gap, the defect's charge goes from 0 to −1, then −2. (0/−1) lies 1.66 eV above the valence-band top and 0.39 eV below the conduction-band bottom. (−1/−2) lies 1.89 eV above the valence-band top and 0.15 eV below the conduction-band bottom. No positive state was found to be stable in the gap.", "Counting from the valence-band top, the study from r²SCAN+rVV10's energies, in the same gap, has (0/−1) at 1.58 eV; (−1/−2) at 1.80 eV.", "At a charge of 0, its nearest Ge (at first 2.38 Å away) moves about 0.5 Å inwards, and its 2 nearest Pd (at first 2.44 Å away) move about 0.2 Å inwards. At a charge of −1, with one unpaired electron and 43% of the atoms' spin on one Pd, its nearest Ge (at first 2.38 Å away) moves about 0.55 Å inwards, and its 2 nearest Pd (at first 2.44 Å away) move about 0.3 Å inwards. At a charge of −2, one Pd atom nearby moves 1.2 Å towards the site, and then has 1 Ge at 2.34 Å, 1 S at 2.35 Å, 1 Se at 2.54 Å and 1 Pd at 2.69 Å.", "That near the conduction-band bottom, and at so high a charge, (−1/−2) may not lie in the gap at all, given the error of the correction for the cell's size.", "The study in r²SCAN has these doubts, which the hybrid hasn't tested. With the Fermi level at the valence-band top, S on Se's site and a distant vacancy of S together cost 0.6 eV less, so there this vacancy may turn into such a pair.", "The charge −1 is stable by only 0.11 eV, which is within this method's error, so it may not be stable at all."]}, "run_times": {"this_property": ["Our DFT code, r²SCAN single point, 2 runs (10 atoms): 11 s (60 k-points) and 23 s (225 k-points) on 4 vCPUs (AMD EPYC).", "Our DFT code, r²SCAN single point with band energies (10 atoms, 60 k-points, bands at 104 k-points): 9 s on 16 vCPUs (AMD EPYC).", "Our DFT code, r²SCAN single point with band energies, 2 runs (10 atoms, 60 k-points): 13 s (bands at 26 k-points) and 16 s (bands at 32 k-points) on 4 vCPUs (AMD EPYC).", "Our DFT code, HSE06 single point with band energies (10 atoms, 60 k-points, bands at 5 k-points): 2.2 min on 16 vCPUs (Intel Xeon).", "Our DFT code, r²SCAN single point with band energies (10 atoms, 96 k-points, bands at 4 k-points): 10 s on 4 vCPUs (Intel Xeon).", "Our DFT code, r²SCAN DFPT Γ-point phonons, permittivity and Born charges with their ground state (10 atoms, 60 k-points, further k-points of its own for the field's response): 56 s on 16 vCPUs (Intel Xeon).", "pydefect, finite-size charge corrections, 13 runs: 2 to 3 s each on 4 vCPUs, summing to 28 s.", "Its runs, timed or not, include those on the perfect crystal, and the semilocal search for the defect's structures."]}}